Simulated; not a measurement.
{"formula": "Mg2IrPd", "space_group": "P4/mmm", "property": "Bader charges", "method": {"name": "r²SCAN, with Bader's analysis of the density", "program": "our DFT code", "known_error": "In our tests on over 100 crystals, our DFT code's and VASP's mean charges of an element differed by 0.01 e in the median, and by about 0.3 e at most, in perchlorates, where our DFT code's match a calculation with all the electrons."}, "notes": ["A Bader charge is not an oxidation state: in a salt it's usually smaller, and in an alloy it also counts how the atoms share the space.", "Our own script averages the atoms' charges, and gives any maximum of the density on a bond between two like atoms of a non-metal or metalloid to those atoms.", "Electrons between the atoms, as in an electride, count as an atom's unless the density has a maximum there.", "The values leave out spin–orbit coupling."], "structure": {"cell": {"a": 4.369, "c": 3.161}, "sites": [["Mg", "2e", 0, 0.5, 0.5], ["Ir", "1a", 0, 0, 0], ["Pd", "1c", 0.5, 0.5, 0]], "relaxed_in": "r²SCAN", "starting_structure": "a calculated one from the Alexandria database"}, "values": {"mean_charges_e": {"Mg": 1.6, "Ir": -1.97, "Pd": -1.24}, "mean_basin_volumes_Å3": {"Mg": 5.1, "Ir": 27.4, "Pd": 22.8}}, "ground_state": {"method": "r²SCAN", "program": "our DFT code", "energy_above_hull_meV_per_atom": 18, "magnetic_order": "none"}, "run_times": {"this_property": ["Our DFT code, r²SCAN single point with Bader charges (4 atoms, 3,388 k-points): 11 s on 4 vCPUs (AMD EPYC)."]}}